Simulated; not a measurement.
{"material": "amorphous Si₇₀P₃₀ oxide", "nominal_atomic_percent": {"O": 68.25, "P": 9.52, "Si": 22.22}, "how_its_cells_were_made": "The learned potential PET-MAD-S 1.6 cooled 6 melts of about 104 atoms (starting temperature 3900 to 4500 K) at 85 to 99 K/ps, with its pressure corrected to DFT's, to 45% of their starting temperature, and then to 300 K in a few ps. VASP, in r²SCAN+rVV10 without spin, then relaxed each glass's atoms and volume at 0 K. Springs kept the hot anions from pairing. So fast a quench leaves more disorder than a real glass has, and the composition may really crystallise or unmix.", "cell": "Number 4 of 6. One cell's values scatter about the glass's.", "atoms_in_the_cell": {"O": 71, "P": 10, "Si": 23}, "structure": {"method": "A learned potential's quench, last relaxed in r²SCAN+rVV10 by our DFT code.", "cubic_cell_side_angstrom": 11.41, "positions_angstrom": {"O": [[0.43, 3.32, 6.96], [1.08, 8.74, 10.81], [10.39, 5.63, 4.09], [6.74, 3.64, 2.0], [3.03, 6.91, 4.67], [8.97, 3.65, 3.25], [4.46, 4.05, 0.8], [6.26, 9.34, 0.28], [10.79, 6.88, 6.12], [2.44, 4.92, 6.21], [3.84, 9.47, 4.79], [2.77, 2.32, 6.68], [1.62, 8.79, 2.66], [4.3, 4.57, 4.38], [11.14, 9.91, 1.4], [11.27, 10.96, 10.37], [9.4, 2.83, 8.05], [1.97, 11.03, 0.49], [3.8, 8.44, 0.46], [5.15, 2.68, 6.07], [10.16, 6.46, 10.86], [6.8, 7.38, 7.61], [11.08, 9.53, 6.44], [11.24, 4.23, 2.05], [1.78, 6.38, 9.9], [2.67, 8.57, 8.74], [9.64, 4.69, 6.25], [11.12, 7.47, 1.65], [2.43, 4.12, 8.6], [7.91, 10.67, 2.69], [0.15, 0.32, 7.82], [1.71, 4.79, 3.75], [8.68, 8.25, 0.78], [8.65, 1.57, 10.24], [4.2, 0.45, 5.91], [6.51, 4.85, 10.79], [0.33, 0.31, 5.18], [6.51, 0.91, 0.06], [4.57, 7.87, 2.74], [9.93, 2.18, 5.59], [2.81, 6.34, 1.57], [10.63, 8.9, 3.68], [9.89, 0.78, 3.37], [9.09, 5.81, 1.75], [0.48, 2.47, 3.83], [5.78, 5.19, 6.47], [11.19, 2.09, 9.78], [8.35, 6.6, 5.31], [5.51, 7.53, 5.21], [2.27, 2.94, 2.02], [9.43, 4.09, 10.39], [9.21, 8.28, 7.69], [6.88, 3.75, 4.54], [4.13, 5.42, 10.19], [10.94, 5.25, 8.77], [4.43, 9.65, 7.37], [7.56, 1.66, 3.42], [2.08, 0.71, 9.55], [8.44, 10.68, 11.08], [2.1, 4.0, 11.11], [7.78, 8.49, 9.79], [4.33, 7.16, 7.52], [4.62, 1.43, 8.24], [3.53, 1.74, 0.09], [4.17, 10.73, 10.57], [8.79, 1.19, 1.25], [2.1, 10.43, 6.6], [5.23, 6.44, 0.83], [0.25, 7.94, 8.4], [8.55, 6.05, 9.04], [5.01, 8.53, 9.53]], "P": [[4.11, 8.46, 8.3], [4.21, 1.72, 6.87], [8.51, 0.57, 2.7], [5.19, 5.11, 11.32], [9.68, 6.02, 5.43], [7.94, 0.74, 11.35], [0.14, 8.78, 2.55], [9.84, 5.46, 9.72], [7.46, 3.23, 3.18], [3.96, 7.22, 1.45]], "Si": [[0.67, 10.14, 0.12], [2.98, 0.38, 10.87], [3.09, 3.17, 0.67], [9.69, 2.65, 9.62], [9.92, 4.87, 2.73], [2.56, 4.99, 9.94], [4.83, 9.34, 10.99], [3.6, 10.37, 6.1], [10.24, 3.27, 6.75], [1.36, 7.86, 9.52], [2.86, 5.31, 4.71], [4.2, 7.97, 4.33], [1.97, 3.7, 7.14], [9.75, 7.06, 0.94], [1.09, 3.61, 2.88], [8.09, 7.54, 8.55], [7.8, 9.19, 11.24], [0.47, 0.67, 9.37], [5.73, 6.79, 6.61], [10.7, 8.16, 7.14], [5.5, 4.07, 5.34], [10.86, 1.44, 4.5], [0.54, 10.86, 6.51]]}}, "density": {"method": "The volume that VASP's r²SCAN+rVV10 gave after the learned potential's quench.", "known_error": "It was 4% from the measured density (root mean square) in 45 oxide glasses and dense films.", "g_per_cm3": 2.34}, "thermal_conductivity": {"method": "Calculated by the harmonic theory of Allen and Feldman, in r²SCAN+rVV10 without spin, by our plane-wave PAW DFT code. That relaxed the cell's atoms again at its volume, to 0.003 eV/Å, and found its force constants by perturbation theory, at 500 eV and Γ. They were interpolated to 4×4×4 wavevectors, with the long-ranged forces of the Born charges. A mode's diffusivity sums its couplings to the others by the heat flux, and we gave that sum's delta function a Gaussian's standard deviation of 1.4 meV, which is four spacings of the lower half of the modes. The modes have Bose–Einstein statistics, and the structure is frozen at every temperature. Anharmonicity, the long free paths of sound waves, any electrons' heat and a film's interfaces are left out.", "known_error": "It usually reads low, and it failed its check on films. For about 55 bulk oxide glasses at room temperature, it gave a median 0.8 of the measured value, and 0.65 to 1.1 for eight in ten. About a quarter of those were measured as diffusivities, which we multiplied by our own heat capacities. For 19 oxide and nitride films the median was 0.8 too, but that range was 0.5 to 1.6, and it predicted the changes between one laboratory's films no better than assuming none. In–Zn and In–Ga–Zn oxides read 0.45 to 0.75, and no oxide of Hf or Zr could be checked. Other temperatures are nearly unchecked, and the cold values can be much lower still, as Si₃N₄'s was at 100 K.", "at_300_k_w_per_m_k": 0.825, "along_x_y_and_z_at_300_k_w_per_m_k": [0.666, 0.994, 0.814], "by_temperature_w_per_m_k": {"100 K": 0.419, "150 K": 0.574, "200 K": 0.684, "250 K": 0.764, "300 K": 0.825, "400 K": 0.91, "500 K": 0.964, "600 K": 0.999}}, "dielectric_response": {"method": "Perturbation theory in r²SCAN+rVV10 by our DFT code, on a shifted 2×2×2 mesh, with the ions' part from the harmonic modes at Γ. One soft mode can dominate that part in a cell.", "known_error": "These weren't themselves checked against measurements. In 356 oxide cells both constants were a median 2% above those of a method in VASP, whose static constant erred by about 25% against measured oxides. That one was 1.6 to 1.8 times too high for five of nine films with much La or Zr, and only 0.4 to 0.6 of the four highest measured constants, those of Nb₂O₅, SrTa₂O₆, LaLuO₃ and a bismuth borate.", "electronic_dielectric_constant": 2.21, "static_dielectric_constant": 4.29, "mean_born_charges_e": {"O": -1.56, "P": 3.39, "Si": 3.35}}, "run_times": ["r²SCAN+rVV10 relaxation, perturbation theory with a field and Allen–Feldman sums in our DFT code (104 atoms): 456 s on 16 vCPUs (AMD EPYC)."]}